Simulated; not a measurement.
{"formula": "LaY3Co", "space_group": "Pm-3m", "property": "relaxed structure and formation energy", "method": {"name": "r²SCAN", "program": "dft", "known_error": "On magnetic metals in our tests, it missed measured formation enthalpies by 0.08 eV per atom and volumes by 2% on average. Its competing phases and elements may have used any of our builds. Put on one zero, their energies agreed within 0.13 meV per atom in nine of ten, but about one magnetic run in fifty ended in another state."}, "notes": ["A learned potential took the relaxation's first steps, and DFT finished it. No distortion of lower symmetry was looked for, except any that an order of spins or orbitals brings, so the crystal may be unstable against one.", "The hull is built from a list of measured and predicted phases of these elements, in the same method. Most of those were relaxed by a learned potential and then loosely by DFT, which in a few left the potential's cell as it was.", "In our tests the cohesive energies of 22 transition metals missed by 0.4 eV per atom on average, and a compound carries its elements' errors in proportion.", "The states at the Fermi level are averaged over about 0.1 eV.", "The formation energy is relative to double hcp La, hcp Y (ferromagnetic in r²SCAN, unlike the real metal; the moments lower that metal by about 40 meV per Y atom) and ferromagnetic fcc Co (lower in r²SCAN than its usual form).", "r²SCAN puts the magnetic metals Cr, Fe and Co too low in energy beside many of their compounds, so one that has been made can seem unstable, most of all where that element is among its competing phases. In our tests, the formation energies of CoSb, Co₂P, Zr₂Co, HfCo₂, FeGe, FeSi and Cr₃Si lay about 0.1 to 0.2 eV per atom above measured ones, but those of Pt's alloys with Cr or Fe (CrPt₃, FePt, FePt₃ and Fe₃Pt) lay about as far below.", "r²SCAN can give a metal moments that are too large, or that the real one lacks, and can choose the wrong order."], "values": {"formation_energy_eV_per_atom": 0.029, "energy_above_hull_meV_per_atom": 76, "cohesive_energy_eV_per_atom": 4.18, "band_gap_eV": 0.0, "states_at_fermi_level_per_eV_per_atom": 1.17, "unenhanced_sommerfeld_coefficient_mJ_per_K2_per_mol_of_atoms": 2.75, "density_g_per_cm3": 5.05, "volume_Å3_per_atom": 30.57, "magnetic_order": "antiferromagnetic", "kind_of_order_is_decided_in_this_method": true, "net_moment_μB_per_formula_unit": 0.0, "dimensions_of_bonding": 3, "is_polar": false, "nearest_neighbours_Å": {"Y–Co": 2.67, "La–Y": 3.78}, "neighbours": {"La": "12 Y at 3.78 Å [cuboctahedron]", "Y": "2 Co at 2.67 Å (180° apart), 4 La at 3.78 Å and 8 Y at 3.78 Å", "Co": "6 Y at 2.67 Å [octahedron]"}, "lowest_mixture_of_other_formulas": [{"formula": "Y", "share_of_atoms": 0.45}, {"formula": "YCo", "space_group": "R-3m", "share_of_atoms": 0.3, "formation_energy_eV_per_atom": -0.116, "structure_is_from": "the Materials Project"}, {"formula": "La4Co", "space_group": "I4_1/amd", "share_of_atoms": 0.25, "formation_energy_eV_per_atom": -0.05, "structure_is_from": "Alexandria"}], "energy_above_that_mixture_meV_per_atom": 76}, "structure": {"cell": {"a": 5.347}, "sites": [["La", "1a", 0, 0, 0], ["Y", "3c", 0, 0.5, 0.5], ["Co", "1b", 0.5, 0.5, 0.5]], "relaxed_in": "r²SCAN", "before_relaxation": {"source": "a calculated one from the Alexandria database", "space_group": "Pm-3m", "cell": {"a": 5.348}, "sites": [["La", "1a", 0, 0, 0], ["Y", "3c", 0, 0.5, 0.5], ["Co", "1b", 0.5, 0.5, 0.5]]}}, "notes_on_the_results": {"notes": ["Another structure of this formula, one from Alexandria in space group C2/m, lies 61 meV per atom below the crystal. That structure has a formation energy of −0.033 eV per atom and 29.7 Å³ per atom, and is listed with 10 atoms in its primitive cell. On its own mesh of k-points, that structure's gap is zero in r²SCAN."]}, "run_times": {"relaxation_and_ground_state": ["The learned potential PET-OMat, first guess at the structure, which DFT may not use (5 atoms): 13 s on 4 vCPUs (AMD EPYC).", "r²SCAN single point, 13 runs: from 7 s (5 atoms, 256 k-points, light settings) to 57 s (10 atoms, 7×7×7 k-mesh, spin-polarised) on 4 vCPUs (Intel Xeon), summing to 5.5 min.", "r²SCAN relaxation, 4 runs (5 atoms, 256 k-points, spin-polarised): from 27 s (5 steps) to 36 s (4 steps) on 4 vCPUs (Intel Xeon), summing to 2.0 min.", "r²SCAN single point with band energies (10 atoms, 7×7×7 k-mesh, bands at 47 k-points, spin-polarised): 29 s on 16 vCPUs (Intel Xeon).", "Together these used 39 vCPU-minutes."]}}